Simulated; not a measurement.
{"formula": "Mn3Co", "space_group": "P4/mmm", "property": "Bader charges", "method": {"name": "r²SCAN, with Bader's analysis of the density", "program": "our DFT code", "known_error": "In our tests on over 100 crystals, our DFT code's and VASP's mean charges of an element differed by 0.01 e in the median, and by about 0.3 e at most, in perchlorates, where our DFT code's match a calculation with all the electrons."}, "notes": ["Sites are numbered by element in the order of the structure's list, and are given only where an element's atoms differ by 0.05 e or more.", "A Bader charge is not an oxidation state: in a salt it's usually smaller, and in an alloy it also counts how the atoms share the space.", "Our own script averages the atoms' charges, and gives any maximum of the density on a bond between two like atoms of a non-metal or metalloid to those atoms.", "Electrons between the atoms, as in an electride, count as an atom's unless the density has a maximum there.", "The remaining notes are on the crystal's structure and ground state.", "r²SCAN puts the magnetic metals Cr, Fe and Co too low in energy beside many of their compounds, so one that has been made can seem unstable, most of all where that element is among its competing phases.", "r²SCAN can give a metal moments that are too large, or that the real one lacks, and can choose the wrong order.", "r²SCAN's large moments on Mn made several metals' volumes over 5% too large in our tests."], "caution": "The crystal's structure or ground state is in some doubt; see the notes after the results.", "structure": {"cell": {"a": 4.049, "c": 3.153}, "sites": [["Mn", "1a", 0, 0, 0], ["Mn", "2e", 0, 0.5, 0.5], ["Co", "1c", 0.5, 0.5, 0]], "relaxed_in": "r²SCAN", "starting_structure": "a calculated one from the Open Quantum Materials Database"}, "values": {"mean_charges_e": {"Mn": 0.18, "Co": -0.55}, "charges_of_unlike_sites_e": {"Mn1": 0.05, "Mn2": 0.25}, "mean_basin_volumes_Å3": {"Mn": 12.6, "Co": 14.0}}, "ground_state": {"method": "r²SCAN", "program": "our DFT code", "energy_above_hull_meV_per_atom": 73, "magnetic_order": "ferrimagnetic"}, "notes_on_the_results": {"notes": ["The remaining notes are on the crystal's structure and ground state.", "The crystal's relaxation moved far from the starting structure.", "The crystal's relaxation began in space group Pm-3m with 4 atoms in the primitive cell, and didn't keep that symmetry.", "Another structure of this formula, one from the Materials Project in space group Cmcm, lies 9 meV per atom below the crystal.", "A non-collinear magnetic order, of which none was calculated, is likely to be lower."]}, "run_times": {"this_property": ["Our DFT code, r²SCAN single point with Bader charges (4 atoms, 4,056 k-points, spin-polarised): 2.6 min on 4 vCPUs (Intel Xeon)."]}}